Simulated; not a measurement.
{"formula": "SrMg4ZnIn2", "space_group": "R-3m", "property": "relaxed structure and formation energy", "method": {"name": "r²SCAN", "program": "dft", "known_error": "On alloys and other crystals with few anions or none in our tests, it missed measured formation enthalpies by 0.05 eV per atom and volumes by 1.5% on average. Its competing phases and elements may have used any of our builds. Put on one zero, their energies agreed within 0.13 meV per atom in nine of ten, but about one magnetic run in fifty ended in another state."}, "notes": ["The hull is built from a list of measured and predicted phases of these elements, in the same method. Most of those were relaxed by a learned potential and then loosely by DFT, which in a few left the potential's cell as it was.", "The states at the Fermi level are averaged over about 0.1 eV.", "A label such as Mg1 counts that element's sites, in the structure's order.", "Our list of phases has no other structure of this formula, so none was compared."], "values": {"formation_energy_eV_per_atom": -0.161, "energy_above_hull_meV_per_atom": 108, "cohesive_energy_eV_per_atom": 2.02, "band_gap_eV": 0.0, "states_at_fermi_level_per_eV_per_atom": 0.3, "unenhanced_sommerfeld_coefficient_mJ_per_K2_per_mol_of_atoms": 0.71, "density_g_per_cm3": 4.07, "volume_Å3_per_atom": 24.48, "magnetic_order": "none", "dimensions_of_bonding": 3, "is_polar": false, "nearest_neighbours_Å": {"Mg–Zn": 2.65, "Mg–In": 2.87, "Sr–Mg": 3.47}, "neighbours": {"Sr": "8 Mg (6 at 3.47 and 2 at 3.75 Å) and 6 In at 3.64 Å", "Mg1": "3 Zn at 2.99 Å, 4 In (3 at 3.22 and 1 at 3.25 Å), 6 Mg (3 at 3.35 and 3 at 3.36 Å) and 1 Sr at 3.75 Å", "Mg2": "1 Zn at 2.65 Å, 3 In at 2.87 Å, 3 Mg at 3.36 Å and 3 Sr at 3.47 Å", "Zn": "8 Mg (2 at 2.65 and 6 at 2.99 Å, the nearest two 180° apart) [cube]", "In": "7 Mg (3 at 2.87, 3 at 3.22 and 1 at 3.25 Å) and 3 Sr at 3.64 Å"}, "shortest_distances_of_other_pairs_Å": {"Zn–In": 3.71}, "lowest_mixture_of_other_formulas": [{"formula": "SrMg2In2", "space_group": "I4/mmm", "share_of_atoms": 0.625, "formation_energy_eV_per_atom": -0.382, "structure_is_from": "the Materials Project"}, {"formula": "MgZn2", "space_group": "P6_3/mmc", "share_of_atoms": 0.188, "formation_energy_eV_per_atom": -0.165, "structure_is_from": "the Materials Project"}, {"formula": "Mg", "share_of_atoms": 0.188}], "energy_above_that_mixture_meV_per_atom": 108}, "structure": {"cell": {"a": 4.944, "c": 27.761}, "sites": [["Sr", "3a", 0, 0, 0], ["Mg", "6c", 0, 0, 0.135], ["Mg", "6c", 0, 0, 0.4046], ["Zn", "3b", 0, 0, 0.5], ["In", "6c", 0, 0, 0.2522]], "relaxed_in": "r²SCAN", "before_relaxation": {"source": "a calculated one from the Alexandria database", "space_group": "R-3m", "cell": {"a": 5.022, "c": 27.128}, "sites": [["Sr", "3a", 0, 0, 0], ["Mg", "6c", 0, 0, 0.1347], ["Mg", "6c", 0, 0, 0.4003], ["Zn", "3b", 0, 0, 0.5], ["In", "6c", 0, 0, 0.2549]]}}, "notes_on_the_results": {"notes": ["DFT reaches this structure both by itself and after a learned potential has taken the relaxation's first steps. No distortion of lower symmetry was looked for, except any that an order of spins or orbitals brings, so the crystal may be unstable against one.", "The formation energy is relative to fcc Sr (ferromagnetic in r²SCAN, unlike the real metal; the moments lower that metal by about 8 meV per Sr atom), hcp Mg, hcp Zn and tetragonal In.", "No moments survive from a start with parallel spins."]}, "run_times": {"relaxation_and_ground_state": ["The learned potential PET-MAD, first guess at the structure, which DFT may not use (8 atoms): 17 s on 4 vCPUs (Intel Xeon).", "r²SCAN single point, 5 runs (8 atoms): from 11 s (196 k-points, light settings) to 16 s (500 k-points) on 4 vCPUs (AMD EPYC), summing to 71 s.", "r²SCAN relaxation, 2 runs (8 atoms): 9 s (500 k-points, 4 steps) and 10 s (242 k-points, 5 steps) on 16 vCPUs (AMD EPYC).", "r²SCAN relaxation (8 atoms, 81 k-points, 5 steps): 10 s on 4 vCPUs (AMD EPYC).", "r²SCAN single point with band energies (8 atoms, 256 k-points, bands at 150 k-points): 8 s on 16 vCPUs (AMD EPYC).", "Together these used 14 vCPU-minutes."]}}